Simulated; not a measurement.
{"formula": "GaTeCl", "space_group": "Pnnm", "property": "point defect", "of": {"defect": "Cl vacancy"}, "method": {"name": "DD-RSH-CAM supercell at one k-point, with the atoms held where r²SCAN+rVV10 left them after a search in PBEsol, and corrected for its size", "program": "VASP 6.6.1, with our DFT code for the band gap and the permittivities, and pydefect 0.10.1 for the correction", "known_error": "Seven anion vacancies' levels were 0.2 eV from measured ones on average."}, "notes": ["Charges from +1 to −1 were calculated, in a supercell of 48 atoms whose images lie 10.0 Å apart. There, at one mean-value k-point, away from Γ, VASP relaxed five defect structures with PBEsol, and then, with r²SCAN+rVV10, the best at each charge that the defect held. A relaxation stops, often at its first step in the second functional, once it is predicted to gain under 4 meV more in the first or 8 meV in the second, and that gain is counted. One that runs out of steps may have up to 50 meV left. The size correction (after Kumagai and Oba) uses a static permittivity of 5.5 to 11.6 by axis.", "Only the nearest neighbours are listed, so longer bonds may be left out.", "The remaining notes are on the crystal's structure and ground state.", "The gap in r²SCAN+rVV10 is typically 20 to 30% too narrow, by our tests.", "With spin–orbit coupling a gap in r²SCAN+rVV10 is usually too narrow, so it needn't be nearer the real one than the gap without."], "caution": "Some of these results are doubtful; see the notes after them.", "values": {"host_band_gap_eV": 3.6, "stable_charges": [1, 0, -1], "transition_levels": [{"charges": "+1/0", "above_valence_band_eV": 1.94, "below_conduction_band_eV": 1.66}, {"charges": "0/-1", "above_valence_band_eV": 2.09, "below_conduction_band_eV": 1.51}]}, "structure": {"cell": {"a": 5.847, "b": 14.401, "c": 4.086}, "sites": [["Ga", "4g", 0.0168, 0.1875, 0], ["Te", "4g", 0.2417, 0.3455, 0], ["Cl", "4g", 0.2622, 0.0727, 0]], "relaxed_in": "r²SCAN+rVV10", "starting_structure": "a measured one from the Crystallography Open Database"}, "ground_state": {"method": "r²SCAN+rVV10", "program": "our DFT code", "energy_above_hull_meV_per_atom": 0, "magnetic_order": "none"}, "notes_on_the_results": {"notes": ["VASP then ran DD-RSH-CAM on three of the defect's structures and on the perfect cell, with the atoms held. Those are the states that were stable in r²SCAN or might become so, and the hybrid hasn't tested any other charge. The valence-band top is the perfect cell's highest level, moved by r²SCAN's step from its k-point to the true top, and the gap of 3.6 eV is DD-RSH-CAM's by our DFT code. These values leave out spin–orbit coupling, which narrows the ground state's gap by 0.16 eV. DD-RSH-CAM's share of exact exchange falls from 100% at short range to 18% at long range, which is the inverse of the crystal's electronic permittivity, and is half way between at 0.4 Å.", "As the Fermi level rises through the gap, the defect's charge goes from +1 to 0, then −1. (+1/0) lies 1.94 eV above the valence-band top and 1.66 eV below the conduction-band bottom. (0/−1) lies 2.09 eV above the valence-band top and 1.51 eV below the conduction-band bottom.", "Counting from the valence-band top, the study from r²SCAN+rVV10's energies, in HSE06's gap of 3.0 eV, has (+1/0) at 1.40 eV; (0/−1) at 1.61 eV. That puts (+1/0) 1.63 eV and (0/−1) 1.42 eV below HSE06's conduction-band bottom.", "At a charge of +1, its nearest Ga (at first 2.19 Å away) moves about 0.6 Å outwards. At a charge of 0, with one unpaired electron and 66% of the atoms' spin on one Ga and one Te, its nearest Ga (at first 2.19 Å away) moves about 0.25 Å inwards. At a charge of −1, one Ga atom nearby moves 1.0 Å towards the site, and then has 3 Te at 2.95 Å.", "The charge 0 is stable by only 0.07 eV, which is within this method's error, so it may not be stable at all.", "The remaining notes are on the crystal's structure and ground state.", "Learned potentials relaxed some other structures of this formula and put them higher, and DFT didn't calculate them, so one may still be lower."]}, "run_times": {"this_property": ["Our DFT code, r²SCAN DFPT permittivity and Born charges with their ground state (12 atoms, 48 k-points, 210-point k-mesh for the density and further k-points of its own for the field's response): 1.7 min on 16 vCPUs (AMD EPYC).", "Our DFT code, RPA@r²SCAN dielectric matrix at one q-point with its ground state (12 atoms, 4 k-points, 1,435 empty bands, 150 eV screening cutoff): 42 s on 16 vCPUs (AMD EPYC).", "Our DFT code, DD-RSH-CAM single point (12 atoms, 24 k-points): 57 s on 16 vCPUs (AMD EPYC).", "Our DFT code, DD-RSH-CAM's screened stand-in single point with band energies (12 atoms, 24 k-points, bands at 2 k-points): 95 s on 16 vCPUs (AMD EPYC).", "Our DFT code, r²SCAN single point, 2 runs (12 atoms): 10 s (24 k-points) and 18 s (112 k-points) on 4 vCPUs (AMD EPYC).", "Our DFT code, r²SCAN single point with band energies (12 atoms, 24 k-points, bands at 58 k-points): 9 s on 16 vCPUs (AMD EPYC).", "Our DFT code, r²SCAN single point with band energies, 2 runs (12 atoms, 24 k-points): 8 s (bands at 7 k-points) and 17 s (bands at 27 k-points) on 4 vCPUs (AMD EPYC).", "Our DFT code, HSE06 single point with band energies (12 atoms, 24 k-points, bands at 2 k-points): 72 s on 16 vCPUs (AMD EPYC).", "Our DFT code, r²SCAN single point with band energies (12 atoms, 64 k-points, bands at 4 k-points): 17 s on 4 vCPUs (Intel Xeon).", "Our DFT code, r²SCAN DFPT Γ-point phonons, permittivity and Born charges with their ground state (12 atoms, 48 k-points, 210-point k-mesh for the density and further k-points of its own for the field's response): 1.7 min on 16 vCPUs (AMD EPYC).", "pydefect, finite-size charge corrections, 6 runs: 2 to 3 s each on 4 vCPUs, summing to 15 s.", "Its runs, timed or not, include those on the perfect crystal, and the semilocal search for the defect's structures."]}}